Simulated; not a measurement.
{"formula": "LaSnF7", "space_group": "P2_1/c", "property": "band gap under pressure", "method": {"name": "r²SCAN, from cells of slightly less and more volume with the shape and atoms relaxed, at 0 K", "program": "dft", "known_error": "In our tests of r²SCAN on nine mostly stiff crystals without moments, the gap's dE/d ln V was on average 1.0 eV from the measured one and its dE/dP 7 meV per GPa, though a soft crystal's error per GPa can be many times that."}, "notes": ["The slopes leave out spin–orbit coupling, which can change them.", "The remaining notes are on the crystal's structure and ground state.", "The gap of a halide in r²SCAN is typically 25 to 35% too narrow, by our tests."], "caution": "Some of these results are doubtful; see the notes after them.", "values": {"gap_slope_with_pressure_meV_per_GPa": null, "gap_slope_with_log_volume_eV": null, "least_direct_gap_slope_with_log_volume_eV": null, "hydrostatic_bulk_modulus_GPa": 36.8}, "structure": {"cell": {"a": 9.32, "b": 5.746, "c": 12.536, "beta": 118.23}, "sites": [["La", "4e", 0.1889, 0.2409, 0.2645], ["Sn", "4e", 0.2734, 0.7446, 0.0424], ["F", "4e", 0.0342, 0.7387, 0.9484], ["F", "4e", 0.037, 0.6008, 0.7313], ["F", "4e", 0.2592, 0.5523, 0.1678], ["F", "4e", 0.2697, 0.0219, 0.1335], ["F", "4e", 0.2833, 0.0414, 0.4585], ["F", "4e", 0.2878, 0.5571, 0.4196], ["F", "4e", 0.4876, 0.2344, 0.363]], "relaxed_in": "r²SCAN", "starting_structure": "a calculated one from the Materials Project"}, "ground_state": {"method": "r²SCAN", "program": "dft", "energy_above_hull_meV_per_atom": 0, "band_gap_eV": 6.45, "band_gap_with_spin_orbit_eV": 6.45, "magnetic_order": "none"}, "notes_on_the_results": {"notes": ["With 2% less and more volume (steps of 0.02 in ln V), and the shape and atoms relaxed, the pressure changes by +0.75 and −0.73 GPa, which is a bulk modulus of 36.8 GPa. Each 1% of volume changes a by 0.20%, b by 0.68% and c by 0.08%, and the angles too.", "The r²SCAN gap changes by +44 meV when squeezed and by −55 meV when stretched. Those make no single slope. The squeezed side alone gives a dE/d ln V of −2.21 eV and the stretched side −2.73, and neither counts as a result.", "The least direct gap changes by +44 meV when squeezed and by −55 meV when stretched. Those make no single slope. The squeezed side alone gives a dE/d ln V of −2.21 eV and the stretched side −2.73, and neither counts as a result."]}, "run_times": {"this_property": ["r²SCAN relaxation in a fixed cell, 9 runs (36 atoms, 72 k-points): from 20 s (1 step) to 62 s (5 steps) on 16 vCPUs (AMD EPYC), summing to 6.4 min.", "r²SCAN single point with band energies, 3 runs (36 atoms, 18 k-points): from 14 s (bands at 32 k-points) to 18 s (bands at 35 k-points) on 16 vCPUs (AMD EPYC), summing to 50 s.", "Together these used 1.9 vCPU-hours."]}}